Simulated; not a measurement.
{"formula": "LiTlRuCl6", "space_group": "P312", "property": "orbital make-up of the electronic states", "method": {"name": "r²SCAN+rVV10, with Löwdin's projections of the states", "program": "our DFT code", "known_error": "In our tests on 61 crystals, our DFT code and VASP agreed within 0.05 eV on a centre and 1 point on a share nine times in ten, but another choice of orbitals often changes a share by 10 to 60% of itself, and typically moves a centre by 0.1 eV, or by 0.3 for an early metal's d and 0.7 for a metal's p."}, "notes": ["Our DFT code projects the states on free atoms' orbitals, made orthogonal by Löwdin's method, and our own script averages over energy, so counts and shares are approximate.", "A shell's centre is the mean energy of the middle 80% of its filled states, over all its element's atoms, and its marks are the means around their 10% and 90% points. Its count includes its share of the bonds, so a formally empty shell has one too.", "Energies are from the valence-band top, and states are counted down to −12 eV, or −17 for Tl 6s, Tl 6p and Cl 3p. A shell may have gaps between its marks, so its centre is a mean and needn't be a level. Weight in a distant band can pull a mark far out, and the centre too.", "The shares of the highest filled and the lowest empty state are means over any states that are degenerate with them. Those within 0.3 eV can differ, since a flatter band nearby can outweigh that state.", "The rest of the states lies in shells that aren't named, such as most elements' outer s, or in no orbital, as between the atoms. Most metals' empty p shells aren't projected on, so their neighbours' counts and shares take in part of that weight.", "These states are calculated without spin–orbit coupling, which would split Tl 6p.", "The remaining notes are on the crystal's structure and ground state.", "Without a U, the gap in r²SCAN+rVV10 of a compound with moments on an open d shell can be several times too narrow.", "The magnetic orders were compared without spin–orbit coupling, which is strong on Ru, and can change which is lowest.", "r²SCAN+rVV10 can choose the wrong magnetic order, or give one to a crystal that really has none."], "structure": {"cell": {"a": 6.333, "c": 6.661}, "sites": [["Li", "1a", 0, 0, 0], ["Tl", "1d", "1/3", "2/3", 0.5], ["Ru", "1e", "2/3", "1/3", 0], ["Cl", "6l", 0.3533, 0.0489, 0.7955]], "relaxed_in": "r²SCAN+rVV10", "starting_structure": "a calculated one from the Alexandria database"}, "values": {"filled_shells": {"Tl 6s": {"electrons_per_atom": 1.9, "centre_eV": -3.47, "lower_mark_eV": -5.6, "upper_mark_eV": -0.7}, "Tl 6p": {"electrons_per_atom": 0.8, "centre_eV": null, "lower_mark_eV": null, "upper_mark_eV": -1.6}, "Ru 4d": {"electrons_per_atom": 6.3, "centre_eV": -3.29, "lower_mark_eV": -5.1, "upper_mark_eV": -0.3}, "Cl 3p": {"electrons_per_atom": 5.4, "centre_eV": -2.81, "lower_mark_eV": -4.9, "upper_mark_eV": -1.3}}, "shares_within_0.3_eV_of_the_valence_band_top_percent": {"Ru 4d": 64, "Cl 3p": 33, "Tl 6p": 1, "the rest": 2}, "shares_within_0.3_eV_of_the_conduction_band_bottom_percent": {"Ru 4d": 65, "Cl 3p": 29, "Tl 6s": 2, "Tl 6p": 2, "the rest": 2}, "shares_of_the_highest_filled_state_percent": {"Ru 4d": 62, "Cl 3p": 36, "Tl 6p": 1, "the rest": 1}, "shares_of_the_lowest_empty_state_percent": {"Ru 4d": 67, "Cl 3p": 28, "Tl 6p": 3, "Tl 6s": 1, "the rest": 2}}, "ground_state": {"method": "r²SCAN+rVV10", "program": "our DFT code", "energy_above_hull_meV_per_atom": 58, "magnetic_order": "antiferromagnetic"}, "notes_on_the_results": {"notes": ["Part of Tl 6p lies far down, among the s bands, which pull its lower mark down to −15.2 eV, and can pull its centre too, which comes out at −6.05 eV, so neither is given as a value."]}, "run_times": {"this_property": ["Our DFT code, r²SCAN+rVV10 single point with density of states (18 atoms, 108 k-points, 500-point k-mesh for the density of states, spin-polarised): 98 s on 16 vCPUs (Intel Xeon)."]}}